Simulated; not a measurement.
{"formula": "PbMn(SeO4)2", "space_group": "R32", "property": "band gap", "method": {"name": "HSE06, without phonons or spin–orbit coupling, but for the values that name the coupling", "program": "dft", "known_error": "In our tests on 44 magnetic insulators of 3d metals, HSE06 missed the measured gap, mostly an edge of absorption, by 0.7 eV on average, and was usually too wide."}, "notes": ["The least direct gap is taken within one spin.", "Excitations within a partly filled d shell can absorb light far below this gap.", "That is with the moments along c, and is only an estimate, since a magnet's band edges may be other states in the two methods.", "Coordinates of k are in the reciprocal axes of the conventional cell.", "The remaining notes are on the crystal's structure and ground state.", "r²SCAN+U can choose the wrong magnetic order, or give one to a crystal that really has none."], "caution": "The crystal's structure or ground state is in some doubt; see the notes after the results.", "structure": {"cell": {"a": 4.971, "c": 22.818}, "sites": [["Pb", "3a", 0, 0, 0], ["Mn", "3b", 0, 0, 0.5], ["Se", "6c", 0, 0, 0.2497], ["O", "6c", 0, 0, 0.3222], ["O", "18f", 0.001, 0.3173, 0.2286]], "relaxed_in": "r²SCAN+U (U = 1.7 eV on Mn)", "starting_structure": "a calculated one from the Alexandria database"}, "values": {"band_gap_eV": 4.19, "gap_type": "indirect", "valence_top_at": "zone-boundary point k = (0, 0.5, 1)", "conduction_bottom_at": "zone-boundary point k = (0, 0, 1.5)", "least_direct_gap_eV": 4.53, "least_direct_gap_at": "zone-boundary point k = (0, 0, 1.5)", "band_gap_with_spin_orbit_eV": 3.92, "sizes_of_the_largest_moments_within_atomic_spheres_μB": {"Mn": 4.33}}, "ground_state": {"method": "r²SCAN+U", "program": "dft", "energy_above_hull_meV_per_atom": 95, "band_gap_eV": 3.17, "band_gap_with_spin_orbit_eV": 2.9, "magnetic_order": "ferromagnetic", "kind_of_order_is_decided_in_this_method": false}, "notes_on_the_results": {"notes": ["Both edges belong to the majority spin.", "The gap with spin–orbit coupling is HSE06's, less the 0.27 eV that the coupling takes from the gap in r²SCAN+U on this structure.", "The remaining notes are on the crystal's structure and ground state.", "The magnetic order is undecided, since the lowest states are too close to rank with confidence.", "The gap depends on the order: in r²SCAN+U and on the same k-points, another state, with opposed spins and no net moment, has a gap that is 0.13 eV wider."]}, "run_times": {"this_property": ["HSE06 single point (12 atoms, 32 k-points, spin-polarised): 20 s on 16 vCPUs (Intel Xeon)."]}}